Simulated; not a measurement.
{"formula": "Li2RaMnV2O8", "space_group": "P-3", "property": "altermagnetism and spin splitting", "method": {"name": "r²SCAN+U (U = 1.7 eV on Mn and 1 eV on V)", "program": "dft", "known_error": "Its classing of a given order agreed with a second analysis for all 137 antiferromagnets in our tests, so it is as sure as the calculated order and structure."}, "notes": ["These values belong to the calculated collinear order, which may well not be the real one, and another order would have others.", "The values leave out spin–orbit coupling.", "The remaining notes are on the crystal's structure and ground state.", "Nearly all the compounds of Ra from which the hull is built are copies of like elements' compounds, so a missing competing phase is likelier than usual.", "In our tests on oxides of divalent Mn or Ni, the gap in r²SCAN with a U was mostly too narrow, by up to 1.8 eV.", "r²SCAN+U can choose the wrong magnetic order, or give one to a crystal that really has none."], "caution": "The crystal's structure or ground state is in some doubt; see the notes after the results.", "structure": {"cell": {"a": 5.295, "c": 7.346}, "sites": [["Li", "2d", "1/3", "2/3", 0.2618], ["Ra", "1a", 0, 0, 0], ["Mn", "1b", 0, 0, 0.5], ["V", "2d", "1/3", "2/3", 0.7483], ["O", "2d", "1/3", "2/3", 0.9793], ["O", "6g", 0.0351, 0.3426, 0.6809]], "relaxed_in": "r²SCAN+U (U = 1.7 eV on Mn and 1 eV on V)", "starting_structure": "a guess, made by putting other elements into another crystal's structure, with its cell estimated from like compounds, by learned potentials and a fit to DFT's volumes"}, "values": {"is_altermagnet": false, "largest_spin_moment_within_a_sphere_μB": 4.24}, "ground_state": {"method": "r²SCAN+U", "program": "dft", "energy_above_hull_meV_per_atom": 1, "magnetic_order": "antiferromagnetic", "kind_of_order_is_decided_in_this_method": false}, "notes_on_the_results": {"notes": ["In the calculated order, spins are opposed in 2/3 of the Mn–Mn pairs at 5.29 Å and in none at 7.35 Å. The real crystal's pattern can be another.", "It isn't an altermagnet, since a translation takes one spin's atoms to the other's, which makes the two spins' bands the same at every k-point. None of the orders that were searched is one.", "The remaining notes are on the crystal's structure and ground state.", "The magnetic order is undecided, since the lowest states are too close to rank with confidence.", "The gap depends on the order: in r²SCAN+U and on the same k-points, another state, with a net moment of 5.0 μB per formula unit, has a gap that is 0.13 eV narrower."]}}